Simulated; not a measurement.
{"formula": "Gd2Zn17", "space_group": "R-3m", "property": "electric field gradients and quadrupole couplings", "method": {"name": "r²SCAN", "program": "dft", "known_error": "In our tests on 74 crystals, none a known magnet or with a U, 83 quadrupole couplings lay typically 10% from the measured ones, but small ones can be far off, and in four salts with nearly degenerate d orbitals Fe's Mössbauer splittings were mostly 1.6 to 3 times too large."}, "notes": ["The gradients are for atoms at rest. Vzz is the tensor's principal value of largest size. A coupling is the size of eQVzz/h, for the isotope's tabulated quadrupole moment Q (Stone, IAEA, INDC(NDS)-0833, 2021). A site's number counts its element's sites in the structure's order.", "Spin–orbit coupling is left out, which can move the gradients at and beside Gd. In our tests it moved some heavy elements' by next to nothing, and Bi's in Bi₂Se₃ by over half.", "The gradient at Gd is less sure than the known error says: in our tests on three metals, Gd's was 0.4 to 1.6 times the measured one.", "The remaining notes are on the crystal's structure and ground state.", "r²SCAN can choose the wrong magnetic order in a metal."], "caution": "Some of these results are doubtful; see the notes after them.", "structure": {"cell": {"a": 8.877, "c": 12.995}, "sites": [["Gd", "6c", 0, 0, 0.3357], ["Zn", "6c", 0, 0, 0.099], ["Zn", "9d", 0.5, 0, 0.5], ["Zn", "18f", 0.2945, 0, 0], ["Zn", "18h", 0.1628, 0.8372, 0.4868]], "relaxed_in": "r²SCAN", "starting_structure": "a measured one from the Crystallography Open Database"}, "values": {"sites": {"Gd": {"Vzz_1e21_V_per_m2": -0.96, "asymmetry": 0.14, "isotope": "155Gd", "quadrupole_coupling_size_MHz": 29.4, "highest_NQR_line_MHz": 14.8}, "Zn1": {"Vzz_1e21_V_per_m2": -3.06, "asymmetry": 0.03, "Vzz_axis": "along c (towards a neighbouring Zn)", "isotope": "67Zn", "quadrupole_coupling_size_MHz": 9.01, "highest_NQR_line_MHz": 2.7}, "Zn2": {"Vzz_1e21_V_per_m2": -1.42, "asymmetry": 0.11, "isotope": "67Zn", "quadrupole_coupling_size_MHz": 4.18, "highest_NQR_line_MHz": 1.25}, "Zn3": {"Vzz_1e21_V_per_m2": -3.42, "asymmetry": 0.67, "Vzz_axis": "at 49° to its shortest bond (to Zn)", "isotope": "67Zn", "quadrupole_coupling_size_MHz": 10.1, "highest_NQR_line_MHz": 2.82}, "Zn4": {"Vzz_1e21_V_per_m2": 1.38, "asymmetry": 0.23, "Vzz_axis": "at 85° to its shortest bond (to Zn)", "isotope": "67Zn", "quadrupole_coupling_size_MHz": 4.06, "highest_NQR_line_MHz": 1.21}}}, "ground_state": {"method": "r²SCAN", "program": "dft", "energy_above_hull_meV_per_atom": 0, "magnetic_order": "antiferromagnetic"}, "notes_on_the_results": {"notes": ["At Zn2, a coarser mesh of k-points changes the gradient by 11%.", "At Zn4, a coarser mesh of k-points changes the gradient by 9%.", "At Gd, a coarser mesh of k-points may change the gradient by up to a quarter, or by 0.04 × 10²¹ V/m² where it is small.", "The gradients are those of the magnetic state, whose order, uneven filling of the orbitals or slight distortion can give a site a gradient or an asymmetry that the structure's symmetry forbids. Where it makes a site's atoms differ, the largest is given. Vzz runs from −1.42 to −1.37 at Zn2 and from +1.33 to +1.38 at Zn4. An NQR line leaves out the hyperfine field of that order, which would split it."]}, "run_times": {"this_property": ["r²SCAN single point with electric field gradients, 2 runs (38 atoms, spin-polarised): 3.7 min (90 k-points) and 6.0 min (180 k-points) on 16 vCPUs (AMD EPYC)."]}}